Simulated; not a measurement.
{"material": "amorphous SiO₂/largely crystalline HfO₂ with an oxide layer of 50% Ge and 50% Lu, at 10.9×10¹⁴ cations/cm²", "family": "thinner and thicker dipole layers between amorphous silica and largely crystalline hafnia", "design": {"dopant": "Ge", "codopant": "Lu", "share": 50, "cations": 12}, "added_cations_1e14_per_cm2": {"Ge": 5.44, "Lu": 5.44}, "method": "Learned potentials made this structure. NEP89 quenched the two films, and PET-MAD relaxed them, and then, with every mass set to 25 u, melted the middle of the stack at 5000 K, held it at 3200 K for 4.5 ps, cooled it to 1400 K in 9 ps and then to 100 K, and relaxed it. r²SCAN at 500 eV (PAW, Γ point, dipole correction) then relaxed it for up to 12 steps, towards 0.12 eV/Å. Atoms tagged 0 stayed where the potentials put them, and those tagged 2 moved as one body. The undoped stacks' and crystalline oxides' values were calculated beforehand in the DFT code, with the same PAW files. A threshold shift is the vacuum step of a blank, which is the same stack with a layer of HfO₂, less this stack's. The blank's layer has as many cations as this one. What HSE06 adds to the blank is taken from a blank with eight. No cell was tested for whether bonds still join the silica to the hafnia.", "check_against_measurements": "At this dose the method failed its check. With La, Al and Y, mean shifts from the blank were 0.37 V off, where predicting no shift gives 0.29, though the three came out in the measured order. From the stack with no layer, which wasn't the check's zero, they were 0.20 V off. The measured values were interpolated or scaled from other doses, and the other elements and quantities are unchecked at this one. No measured shift was compared for Ge. No measured shift was compared for Lu.", "limits": "There is no silicon channel, gate metal or fixed charge, and the layer was put at the interface by hand. The potentials have no explicit long-range electrostatics. PET-MAD's energies favour large dipoles more than r²SCAN's do, so it probably exaggerates differences between layers. The slab's free faces can set its gap. The melt's height is fixed by an assumed volume for each oxide, which the added thickness mostly repeats.", "note": "This is one small glass. Its step scatters from glass to glass by 0.6 to 1.2 V, depending on the layer, so only the mean of many is a prediction. A state's shares are as the DFT code divides it among the atoms, and another division would give other shares.", "zero_of_the_shifts": "The blank only adds HfO₂ to HfO₂, which should shift nothing, yet its vacuum step lies 0.41 ± 0.05 V from that of the stack with no layer, for an unknown cause. So the zero of these shifts is unsure by about that much, and those from the blank were mostly more negative than the measured ones. This layer's mean shift is negative from the blank and positive from the stack with no layer, so the calculation doesn't show which way it moves a threshold.", "threshold_shift_of_all_cells_V": {"mean": -0.181, "standard_error": 0.082, "cells": 127, "mean_from_the_stack_with_no_layer": 0.219}, "r2SCAN": {"vacuum_step_hafnia_less_silica_eV": -1.228, "slab_gap_eV": 2.52, "highest_filled_state_shares": {"O": 0.86, "Si": 0.01, "Hf": 0.02, "Ge": 0.0, "Lu": 0.11}, "lowest_empty_state_shares": {"O": 0.56, "Si": 0.03, "Hf": 0.01, "Ge": 0.37, "Lu": 0.03}, "threshold_shift_V": -0.817, "largest_force_left_eV_per_angstrom": 2.303, "dopants": {"Ge": {"effective_coordination_number": 4.2, "oxygen_bond_angstrom": 1.782, "share_of_its_oxygens_on_Si": 0.21, "share_of_its_oxygens_on_Hf": 0.58}, "Lu": {"effective_coordination_number": 4.96, "oxygen_bond_angstrom": 2.185, "share_of_its_oxygens_on_Si": 0.35, "share_of_its_oxygens_on_Hf": 0.5}}, "Si_O_Si_bridges": 42, "oxygens_on_one_Si": 12, "O_O_bonds": 0}, "structure_from_the_learned_potentials": {"cell_angstrom": [10.5, 10.5, 30.0], "elements": "O O O O Si O O Si O O O Si O O Si O O Si O O O O O O O O O O Si O Si O Si O O Si O Si O O O O Si O Si O O Si O O Si Si Si O O Si O O O O O Si Si O Si Si O Si Si Si O O O O O O O O O O Hf Hf Hf Hf Hf O Hf O O Hf Hf O O O O O O O O Hf O O O Hf Hf O Hf O O Hf Hf O Hf O O Hf O O O O O O Hf O O Hf Hf Hf O O Hf Hf Hf O Hf O O O O O O O O O O Ge O O Lu Ge Ge O Lu O Ge O O O O O O Lu Lu Lu O Lu Ge Ge O O O O O O O O O", "tags": "010000101011000010001100101101100111011101101010101010001111111000110110212121212221211122121222221122121221111222212111122112112111222211111221111111111111111111111111111111111", "positions_angstrom": [[1.927, 1.31, 7.544], [8.779, 0.785, 18.867], [3.949, 4.829, 5.772], [0.362, 1.265, 5.423], [1.901, 1.433, 5.911], [4.692, 8.739, 5.288], [7.395, 6.486, 12.212], [2.369, 4.428, 5.902], [8.811, 1.101, 13.817], [0.579, 6.617, 7.346], [0.243, 6.672, 11.915], [4.122, 5.536, 12.949], [9.398, 4.539, 7.123], [5.057, 4.369, 7.973], [8.849, 8.543, 5.968], [2.846, 0.21, 5.396], [0.449, 9.471, 11.94], [0.757, 1.27, 8.66], [10.086, 7.746, 5.247], [2.122, 8.178, 5.767], [8.842, 2.642, 16.07], [8.999, 4.728, 11.207], [7.41, 8.107, 5.335], [7.438, 3.297, 8.349], [5.096, 2.801, 10.041], [5.612, 6.641, 6.582], [4.697, 8.048, 9.581], [2.202, 8.15, 10.342], [5.364, 5.053, 6.542], [1.11, 4.253, 11.589], [4.294, 2.648, 11.475], [6.166, 9.104, 7.406], [8.04, 3.655, 6.872], [2.739, 2.233, 11.237], [0.189, 5.335, 9.438], [8.761, 8.256, 9.142], [9.86, 1.13, 7.855], [8.5, 1.144, 15.446], [4.899, 1.394, 12.309], [0.687, 2.561, 9.618], [2.357, 2.89, 5.349], [7.952, 9.53, 9.666], [7.739, 5.772, 10.812], [6.804, 4.389, 6.061], [1.202, 2.69, 11.172], [1.598, 4.3, 7.358], [3.873, 9.442, 11.726], [5.981, 8.136, 6.099], [7.567, 1.455, 10.73], [1.528, 5.65, 5.148], [5.044, 10.259, 12.541], [9.491, 1.085, 6.268], [6.043, 3.768, 9.145], [8.904, 10.156, 5.816], [3.611, 9.394, 7.594], [0.962, 7.053, 5.829], [4.344, 4.104, 12.194], [10.26, 8.322, 9.675], [8.137, 6.86, 9.702], [1.126, 0.024, 9.618], [6.55, 4.871, 10.227], [6.884, 0.042, 10.367], [3.716, 8.054, 10.911], [8.875, 8.168, 7.542], [4.966, 9.235, 8.485], [0.256, 5.11, 7.861], [3.954, 6.711, 11.796], [0.065, 5.342, 11.048], [3.306, 9.262, 5.995], [0.924, 9.132, 10.409], [5.547, 0.004, 9.371], [8.444, 2.309, 6.048], [2.522, 6.607, 24.79], [7.592, 8.62, 19.461], [2.518, 1.358, 24.793], [6.233, 0.108, 21.179], [6.02, 9.047, 24.849], [2.403, 8.13, 20.737], [4.267, 1.397, 22.839], [9.807, 0.277, 16.0], [9.521, 5.236, 23.319], [4.27, 2.65, 24.423], [0.771, 7.899, 24.421], [7.557, 6.762, 17.029], [7.769, 7.9, 24.42], [4.858, 6.143, 19.01], [0.938, 6.734, 20.662], [9.753, 7.957, 20.542], [7.769, 1.4, 22.838], [0.77, 2.649, 24.422], [2.482, 9.76, 19.533], [2.521, 9.048, 24.852], [2.425, 0.396, 21.242], [0.772, 4.121, 23.033], [0.766, 1.398, 22.837], [2.521, 3.799, 24.85], [9.519, 6.604, 24.791], [7.768, 6.649, 22.836], [3.923, 3.784, 19.453], [2.085, 4.1, 18.645], [6.018, 6.606, 24.791], [9.52, 3.795, 24.844], [4.374, 8.863, 19.375], [2.523, 10.486, 23.324], [3.158, 2.34, 15.857], [6.02, 1.357, 24.793], [6.02, 5.236, 23.32], [6.155, 7.998, 16.779], [9.56, 5.44, 21.121], [9.584, 9.375, 19.064], [3.879, 2.199, 20.809], [7.77, 9.373, 23.033], [6.02, 10.486, 23.323], [9.521, 9.044, 24.844], [6.021, 3.798, 24.848], [7.698, 1.554, 20.493], [4.268, 6.647, 22.834], [2.96, 7.578, 15.992], [5.834, 2.61, 20.583], [2.615, 5.617, 21.258], [6.172, 5.435, 21.118], [4.27, 4.12, 23.033], [4.27, 7.898, 24.421], [5.961, 7.985, 21.13], [9.188, 8.08, 17.449], [7.771, 2.65, 24.421], [5.867, 4.376, 19.093], [7.778, 6.973, 20.746], [4.27, 9.371, 23.034], [1.814, 2.451, 17.469], [0.462, 1.645, 20.823], [4.245, 6.924, 20.652], [9.522, 10.486, 23.321], [0.774, 9.372, 23.034], [2.521, 5.235, 23.32], [7.77, 4.122, 23.032], [0.77, 0.527, 19.19], [9.305, 2.817, 21.041], [7.729, 3.301, 19.228], [3.785, 0.964, 19.228], [4.688, 2.999, 14.935], [9.521, 1.354, 24.794], [0.769, 6.647, 22.836], [1.275, 5.895, 18.942], [0.131, 1.929, 12.114], [9.974, 8.074, 12.881], [1.078, 8.79, 18.393], [6.6, 4.948, 17.162], [4.613, 8.953, 15.855], [6.016, 9.377, 19.905], [9.098, 4.262, 19.803], [1.963, 2.955, 20.548], [10.23, 1.874, 17.534], [10.448, 3.616, 18.86], [7.116, 5.659, 13.754], [2.944, 4.526, 16.66], [6.943, 1.005, 15.763], [5.381, 5.911, 13.925], [5.395, 2.717, 17.626], [6.437, 9.864, 11.783], [2.846, 5.5, 13.94], [0.569, 8.005, 16.39], [6.572, 3.219, 15.806], [8.488, 2.509, 12.263], [0.357, 8.717, 14.356], [0.404, 0.4, 13.802], [5.041, 1.068, 17.948], [2.464, 5.89, 15.628], [4.029, 0.461, 16.633], [0.753, 6.032, 15.858], [7.956, 6.385, 15.086], [8.098, 5.821, 19.099], [9.451, 0.178, 21.221], [7.452, 3.93, 13.656], [4.975, 9.744, 14.03], [6.325, 0.162, 18.628], [1.905, 1.527, 14.647]]}, "structure_after_r2SCAN": {"cell_angstrom": [10.5, 10.5, 30.0], "elements": "O O O O Si O O Si O O O Si O O Si O O Si O O O O O O O O O O Si O Si O Si O O Si O Si O O O O Si O Si O O Si O O Si Si Si O O Si O O O O O Si Si O Si Si O Si Si Si O O O O O O O O O O Hf Hf Hf Hf Hf O Hf O O Hf Hf O O O O O O O O Hf O O O Hf Hf O Hf O O Hf Hf O Hf O O Hf O O O O O O Hf O O Hf Hf Hf O O Hf Hf Hf O Hf O O O O O O O O O O Ge O O Lu Ge Ge O Lu O Ge O O O O O O Lu Lu Lu O Lu Ge Ge O O O O O O O O O", "tags": "010000101011000010001100101101100111011101101010101010001111111000110110212121212221211122121222221122121221111222212111122112112111222211111221111111111111111111111111111111111", "positions_angstrom": [[1.927, 1.31, 7.544], [8.368, 1.048, 18.474], [3.949, 4.829, 5.772], [0.362, 1.265, 5.423], [1.901, 1.433, 5.911], [4.692, 8.739, 5.288], [7.39, 6.576, 12.034], [2.369, 4.428, 5.902], [8.423, 1.136, 13.566], [0.579, 6.617, 7.346], [-0.072, 6.563, 11.915], [4.14, 5.489, 12.649], [9.398, 4.539, 7.123], [5.057, 4.369, 7.973], [8.849, 8.543, 5.968], [2.846, 0.21, 5.396], [0.754, 9.123, 12.092], [0.757, 1.27, 8.66], [10.086, 7.746, 5.247], [2.122, 8.178, 5.767], [8.345, 2.769, 15.742], [8.89, 4.668, 11.065], [7.41, 8.107, 5.335], [7.438, 3.297, 8.349], [5.044, 2.691, 9.932], [5.612, 6.641, 6.582], [4.742, 7.954, 9.445], [2.179, 8.021, 10.165], [5.364, 5.053, 6.542], [0.949, 4.15, 11.669], [4.221, 2.558, 11.349], [6.166, 9.104, 7.406], [8.04, 3.655, 6.872], [2.647, 2.177, 11.203], [0.23, 5.325, 9.448], [8.714, 8.225, 9.123], [9.86, 1.13, 7.855], [7.981, 1.262, 15.165], [4.8, 1.318, 12.213], [0.663, 2.571, 9.597], [2.357, 2.89, 5.349], [7.863, 9.448, 9.676], [7.659, 5.755, 10.672], [6.804, 4.389, 6.061], [1.102, 2.595, 11.175], [1.598, 4.3, 7.358], [3.819, 9.386, 11.493], [5.981, 8.136, 6.099], [7.47, 1.42, 10.578], [1.528, 5.65, 5.148], [4.922, 10.185, 12.425], [9.491, 1.085, 6.268], [6.008, 3.7, 9.107], [8.904, 10.156, 5.816], [3.611, 9.394, 7.594], [0.962, 7.053, 5.829], [4.318, 4.052, 11.963], [10.16, 8.305, 9.798], [8.085, 6.773, 9.524], [1.056, -0.002, 9.678], [6.465, 4.801, 10.22], [6.816, -0.018, 10.351], [3.714, 7.982, 10.705], [8.875, 8.168, 7.542], [4.966, 9.235, 8.485], [0.256, 5.11, 7.861], [4.038, 6.63, 11.499], [-0.046, 5.218, 11.021], [3.306, 9.262, 5.995], [0.942, 9.044, 10.406], [5.474, -0.013, 9.386], [8.444, 2.309, 6.048], [2.041, 6.744, 24.287], [7.173, 8.823, 19.006], [2.037, 1.495, 24.29], [5.762, 0.258, 20.654], [5.539, 9.184, 24.345], [2.105, 8.335, 20.437], [3.786, 1.534, 22.335], [9.247, 0.379, 15.776], [9.04, 5.373, 22.815], [3.789, 2.788, 23.919], [0.29, 8.036, 23.917], [7.204, 6.829, 16.704], [7.288, 8.037, 23.917], [4.326, 6.262, 18.469], [0.508, 7.106, 20.128], [9.212, 8.141, 20.229], [7.288, 1.537, 22.334], [0.289, 2.786, 23.918], [2.114, 9.931, 19.176], [2.04, 9.185, 24.349], [1.938, 0.589, 20.77], [0.291, 4.258, 22.529], [0.285, 1.536, 22.333], [2.039, 3.936, 24.347], [9.038, 6.741, 24.287], [7.286, 6.786, 22.332], [3.474, 3.943, 19.055], [1.626, 4.363, 18.39], [5.537, 6.743, 24.287], [9.039, 3.932, 24.34], [3.927, 8.998, 18.734], [2.042, 10.623, 22.82], [2.696, 2.546, 15.603], [5.539, 1.494, 24.29], [5.539, 5.373, 22.816], [5.89, 8.126, 16.457], [9.115, 5.628, 20.636], [9.096, 9.601, 18.749], [3.432, 2.397, 20.403], [7.289, 9.51, 22.529], [5.539, 10.623, 22.819], [9.04, 9.181, 24.34], [5.54, 3.935, 24.344], [7.228, 1.756, 20.084], [3.787, 6.784, 22.33], [2.627, 7.633, 15.694], [5.377, 2.771, 20.137], [2.046, 5.761, 20.599], [5.612, 5.615, 20.6], [3.789, 4.258, 22.53], [3.789, 8.035, 23.917], [5.486, 8.152, 20.589], [8.877, 8.085, 17.167], [7.29, 2.788, 23.918], [5.396, 4.536, 18.641], [7.329, 7.176, 20.301], [3.789, 9.508, 22.53], [1.468, 2.711, 17.274], [0.014, 1.777, 20.33], [3.83, 7.026, 20.169], [9.041, 10.623, 22.817], [0.293, 9.509, 22.531], [2.039, 5.372, 22.817], [7.289, 4.259, 22.528], [0.37, 0.642, 18.655], [8.9, 2.98, 20.598], [7.259, 3.501, 18.851], [3.414, 1.114, 18.874], [4.131, 3.218, 14.533], [9.039, 1.491, 24.29], [0.288, 6.784, 22.333], [0.711, 6.233, 18.248], [-0.028, 1.779, 11.988], [10.894, 7.712, 13.196], [0.59, 8.738, 18.442], [6.164, 5.067, 16.722], [4.246, 9.096, 15.801], [5.557, 9.534, 19.374], [8.649, 4.434, 19.384], [1.477, 3.119, 20.133], [9.879, 2.053, 17.099], [9.993, 3.879, 18.381], [7.05, 5.713, 13.532], [2.368, 4.728, 16.223], [6.403, 1.168, 15.36], [5.305, 5.874, 13.719], [4.856, 2.894, 17.166], [6.378, 9.825, 11.781], [2.745, 5.659, 13.447], [0.298, 7.625, 16.622], [6.068, 3.36, 15.35], [8.335, 2.552, 12.043], [0.034, 8.789, 14.552], [-0.032, 0.377, 13.787], [4.594, 1.243, 17.544], [2.303, 6.031, 15.07], [3.497, 0.649, 16.288], [0.564, 6.356, 14.614], [7.896, 6.452, 14.836], [7.64, 5.996, 18.668], [9.016, 0.299, 20.713], [7.252, 3.979, 13.37], [4.669, 9.641, 13.885], [5.888, 0.249, 18.047], [1.296, 1.703, 14.576]]}, "run_times": ["melt and quench of 2 cells with the learned potential PET-MAD, 64 runs (177 atoms): 4,263 to 6,006 s each on 4 vCPUs (AMD EPYC).", "r²SCAN relaxation, 127 runs (177 atoms): 154 to 1,325 s each on 16 vCPUs (AMD EPYC, Intel Xeon).", "HSE06 single point, 4 runs (177 atoms): 616 to 988 s each on 16 vCPUs (AMD EPYC, Intel Xeon).", "r²SCAN relaxation (177 atoms): 655 s on 16 vCPUs (Intel Xeon)."]}